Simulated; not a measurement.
{"formula": "Cr2GaC", "space_group": "P6_3/mmc", "property": "the elastic constants, and the bulk, shear and Young's moduli", "method": {"name": "small strains, starting from the crystal as relaxed in optB88-vdW", "program": "VASP 6.6.1", "run_in": "optB88-vdW", "as_run": ["VASP strained the relaxed crystal, in optB88-vdW."], "in_general": "The cell is strained slightly along each independent direction, its atoms are relaxed, and the elastic constants are read from the stresses, in the ground state's own method and magnetic order. The moduli are Hill's means for a dense polycrystal at 0 K. They say how a perfect crystal gives at first, and nothing of when it yields or breaks. Our DFT code, VASP or ABINIT gives the forces and stresses, and our own scripts fit the constants to them. Outside our DFT code they also relax the atoms, and they correct VASP's stress for its cutoff."}, "notes": ["VASP strained the relaxed crystal, in optB88-vdW."], "values": {"bulk_modulus_in_GPa": 166, "shear_modulus_in_GPa": 110, "Young's_modulus_in_GPa": 271}, "structure": {"cell": {"a": 2.885, "c": 12.461}, "sites": [["Cr", "4f", "1/3", "2/3", 0.585], ["Ga", "2c", "1/3", "2/3", 0.25], ["C", "2a", 0, 0, 0]], "relaxed_in": "optB88-vdW", "starting_structure": "a calculated one from the Materials Project"}, "notes_on_the_results": {"notes": ["Elastic constants in GPa (atoms relaxed under strains of about 2%, x along a and y in the plane of a and b, averaged over magnetic domains): C₁₁ = 301, C₁₂ = 78.8, C₁₃ = 109, C₃₃ = 304, C₄₄ = 121.", "A polycrystal, by Hill's mean: bulk modulus 166 GPa, shear modulus 110 GPa, Young's modulus 271 GPa, Poisson's ratio 0.23."]}, "run_times": {"this_calculation": ["The learned potential PET-OMat, finite-difference Hessian to precondition DFT's relaxation, 7 runs (16 atoms): 14 to 16 s each on 4 vCPUs (AMD EPYC), summing to 1.7 min.", "VASP, optB88-vdW relaxation in a fixed cell for the elastic constants, 7 runs (16 atoms, 1,200 k-points, spin-polarised): from 31 min (2 steps) to 3.2 h (3 steps) on 32 vCPUs, summing to 16 h.", "Together these used 511 vCPU-hours."]}}